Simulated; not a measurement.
{"formula": "Cs2PbCl3F", "space_group": "Immm", "property": "refractive index and optical absorption", "method": {"name": "r²SCAN with spin–orbit coupling, by independent particles, with the shift that would give HSE06's gap without the coupling, and without excitons, local fields or phonons", "program": "dft", "known_error": "In our tests it missed 15 measured gaps of compounds of Tl, Pb or Bi by 0.4 eV on average, mostly too low, and eight refractive indices were 4% too high."}, "notes": ["Each transition is smeared by 0.1 eV, which limits how well an onset is placed.", "If this is a halide perovskite, its gap with the coupling is far too narrow: in our tests by 0.5 eV with germanium, and in static cubic cells by 1.1 to 2.1 with tin and 1.5 with lead.", "The remaining notes are on the crystal's structure and ground state.", "Without spin–orbit coupling, the gap in r²SCAN+rVV10 of a halide of Tl or Pb is typically about 10% too narrow.", "With spin–orbit coupling a gap in r²SCAN+rVV10 is usually too narrow, so it needn't be nearer the real one than the gap without."], "values": {"refractive_index_at_long_wavelengths": 1.77, "electronic_permittivity": 3.14, "refractive_index_at_589_nm": 1.84, "refractive_index_at_589_nm_by_polarisation": {"along a": 1.73, "along b": 1.96, "along c": 1.83}, "birefringence_at_long_wavelengths": 0.159, "birefringence_at_589_nm": 0.221, "abbe_number": 11, "onset_of_direct_absorption_at_1_per_μm_eV": 2.86, "onset_above_band_gap_eV": 0.0, "onset_of_direct_absorption_at_10_per_μm_eV": 4.19, "direct_absorption_at_589_nm_per_μm": 0, "efficiency_of_an_ideal_solar_cell_0.5_μm_thick_by_direct_absorption_percent": 6.2}, "structure": {"cell": {"a": 4.747, "b": 5.629, "c": 17.762}, "sites": [["Cs", "4i", 0, 0, 0.3554], ["Pb", "2a", 0, 0, 0], ["Cl", "2d", 0.5, 0, 0.5], ["Cl", "4i", 0, 0, 0.1638], ["F", "2b", 0, 0.5, 0.5]], "relaxed_in": "r²SCAN+rVV10", "starting_structure": "a calculated one from the Alexandria database"}, "ground_state": {"method": "r²SCAN+rVV10", "program": "dft", "energy_above_hull_meV_per_atom": 59, "magnetic_order": "none"}, "notes_on_the_results": {"notes": ["Every transition is moved up by 0.48 eV, which without the coupling would make the least direct gap 3.72 eV, as in HSE06. The coupling narrows r²SCAN's least direct gap by 0.86 eV, to 2.38 eV, which the shift makes 2.86 eV. It narrows r²SCAN's band gap by 0.86 eV, and the same change turns the 3.72 eV in HSE06 into 2.86 eV.", "Some polarisation reaches 1 per μm at 2.86 eV, and at 3.39 eV all of them do, a spread of 0.53 eV. By axis, it is first reached at 2.86 eV along a, 2.86 eV along b and 3.39 eV along c.", "Up to 10 eV, the mean ε₂, smoothed by 0.1 eV, has peaks of 1.4 at 4.4 eV, 2.6 at 6.0 eV, 2.3 at 7.4 eV and 2.1 at 8.2 eV.", "Sunlight (AM1.5G) offers 2.7 mA/cm² above the band gap of 2.86 eV, of which a film 500 nm thick on a mirror, with no reflection at its front, absorbs 2.7. With only the radiative loss of a perfect absorber with that gap, a film's efficiency would be 6.2%.", "Without the coupling, by the same functional and shift, absorption would reach 1 per μm at 3.72 eV, which is at its band gap of 3.72 eV; the spread between polarisations would be 0.80 eV; the index at 589 nm would be 1.79; the Abbe number would be 21.1; a film's efficiency would be 0.5%."]}, "run_times": {"this_property": ["r²SCAN single point, 2 runs (7 atoms): 8 s (36 k-points) and 11 s (200 k-points) on 4 vCPUs (Intel Xeon).", "r²SCAN single point with band energies, 2 runs (7 atoms, 36 k-points): 7 s (bands at 63 k-points) and 9 s (bands at 22 k-points) on 4 vCPUs (Intel Xeon).", "HSE06 single point with band energies (7 atoms, 32 k-points, bands at 2 k-points): 10 s on 16 vCPUs (Intel Xeon).", "r²SCAN+SOC single point with band energies (7 atoms, 36 k-points, with a search for the band edges over many further k-points): 7 s on 16 vCPUs (AMD EPYC).", "r²SCAN+SOC single point with independent-particle optics (7 atoms, 64 k-points, 4,096-point k-mesh for the optics, 144 bands): 7.4 min on 16 vCPUs (Intel Xeon).", "r²SCAN single point with independent-particle optics (7 atoms, 64 k-points, 4,096-point k-mesh for the optics, 72 bands): 84 s on 16 vCPUs (Intel Xeon).", "r²SCAN single point with independent-particle optics (7 atoms, 72 k-points, 72 bands, k·p interpolation between the k-points): 43 s on 4 vCPUs (Intel Xeon).", "Together these used 2.5 vCPU-hours."]}}